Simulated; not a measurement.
{"formula": "Cu3Au6Ga2", "space_group": "P-1", "property": "plasma frequency and Fermi velocity", "method": {"name": "r²SCAN", "program": "The DFT code and BoltzTraP2 26.3.1", "known_error": "In our tests on 28 metals, its plasma frequencies missed the measured ones by 13% in the median and were mostly too high, most of all in the magnets Fe and FeSn, at 1.7 and 2.6 times the measured."}, "notes": ["BoltzTraP2 interpolated the bands from 14704 irreducible k-points. The sums over the Fermi surface are at 300 K, without spin–orbit coupling. The plasma frequency is Drude's, unscreened. All electrons are taken to have one mean free path λ, which isn't calculated. Correlations that make electrons heavier are left out."], "structure": {"cell": {"a": 4.913, "b": 6.182, "c": 6.505, "alpha": 107.92, "beta": 108.21, "gamma": 97.57}, "sites": [["Cu", "1a", 0, 0, 0], ["Cu", "2i", 0.2843, 0.4513, 0.1005], ["Au", "2i", 0.1615, 0.6062, 0.7482], ["Au", "2i", 0.3771, 0.2601, 0.435], ["Au", "2i", 0.3865, 0.0883, 0.8073], ["Ga", "2i", 0.1245, 0.8082, 0.3108]], "relaxed_in": "r²SCAN", "starting_structure": "a calculated one from the Alexandria database"}, "values": {"plasma_frequency_eV": 6.71, "rms_fermi_velocity_1e5_m_per_s": 9.98, "resistivity_times_mean_free_path_1e-16_ohm_m2": 11.3, "lowest_plasma_frequency_eV": 5.97, "highest_plasma_frequency_eV": 7.16, "resistivity_times_mean_free_path_along_best_axis_1e-16_ohm_m2": 10.0, "resistivity_times_mean_free_path_along_worst_axis_1e-16_ohm_m2": 13.9}, "ground_state": {"method": "r²SCAN", "program": "dft", "energy_above_hull_meV_per_atom": 41, "magnetic_order": "none"}, "notes_on_the_results": {"notes": ["The plasma frequency is 7.16 eV at 14° from [110], 6.94 at 25° from the normal to the bc plane and 5.97 at 20° from the normal to the ab plane, with a root mean square of 6.71. On their own k-mesh, these sums have 0.27 states per eV and atom at the Fermi level.", "The resistivity times λ is 10.0 × 10⁻¹⁶ Ω m² at 4° from [110], 10.8 at 26° from [1−10] and 13.9 at 19° from [011], with a harmonic mean of 11.3."]}, "run_times": {"this_property": ["r²SCAN single point with band energies, 30 runs (11 atoms, 288 k-points): from 16 s (bands at 246 k-points) to 45 s (bands at 919 k-points) on 16 vCPUs (AMD EPYC), summing to 18 min.", "BoltzTraP2, band interpolation and Boltzmann transport, 3 runs (11 atoms, 6 bands): from 13 s (246 irreducible k-points) to 20 s (1,730 irreducible k-points) on 4 vCPUs (Intel Xeon), summing to 47 s.", "BoltzTraP2, band interpolation and Boltzmann transport, 2 runs (11 atoms, 6 bands): 53 s (5,044 irreducible k-points) and 13 min (14,704 irreducible k-points) on 32 vCPUs (Intel Xeon).", "Together these used 12 vCPU-hours."]}}